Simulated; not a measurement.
{"formula": "Ni2PdPtGe2", "space_group": "P4mm", "property": "electric field gradients and quadrupole couplings", "method": {"name": "r²SCAN", "program": "our DFT code", "known_error": "These runs use's own PAW data, which differ from the ground state's."}, "notes": ["The gradients are for atoms at rest. Vzz is the tensor's principal value of largest size. A coupling is the size of eQVzz/h, for the isotope's tabulated quadrupole moment Q (Stone, IAEA, INDC(NDS)-0833, 2021). A site's number counts its element's sites in the structure's order.", "Spin–orbit coupling is left out, which can move the gradients at and beside Pt. In our tests it moved some heavy elements' by next to nothing, and Bi's in Bi₂Se₃ by over half.", "We haven't compared a gradient at Pt with measurement, so the known error doesn't cover it."], "caution": "Some of these results are doubtful; see the notes after them.", "structure": {"cell": {"a": 3.625, "c": 6.176}, "sites": [["Ni", "2c", 0.5, 0, 0], ["Pd", "1a", 0, 0, 0.3591], ["Pt", "1b", 0.5, 0.5, 0.6428], ["Ge", "1a", 0, 0, 0.7533], ["Ge", "1b", 0.5, 0.5, 0.2452]], "relaxed_in": "r²SCAN", "starting_structure": "a calculated one from the Open Quantum Materials Database"}, "values": {"sites": {"Ni": {"Vzz_1e21_V_per_m2": 1.31, "asymmetry": 0.34, "isotope": "61Ni", "quadrupole_coupling_size_MHz": 5.14, "highest_NQR_line_MHz": 2.62}, "Pd": {"Vzz_1e21_V_per_m2": -3.52, "asymmetry": 0.0, "isotope": "105Pd", "quadrupole_coupling_size_MHz": 56.2, "highest_NQR_line_MHz": 16.9}, "Pt": {"Vzz_1e21_V_per_m2": -13.0, "asymmetry": 0.0, "Vzz_axis": "along c (towards a neighbouring Ge)"}, "Ge1": {"Vzz_1e21_V_per_m2": -3.73, "asymmetry": 0.0, "isotope": "73Ge", "quadrupole_coupling_size_MHz": 17.7, "highest_NQR_line_MHz": 2.95}, "Ge2": {"Vzz_1e21_V_per_m2": -5.45, "asymmetry": 0.0, "isotope": "73Ge", "quadrupole_coupling_size_MHz": 25.8, "highest_NQR_line_MHz": 4.3}}}, "ground_state": {"method": "r²SCAN", "program": "our DFT code", "energy_above_hull_meV_per_atom": 0, "magnetic_order": "none"}, "notes_on_the_results": {"notes": ["By Löwdin's projections in our DFT code, Pt's d orbitals hold 9.05 electrons, and dxy + dx²−y² − (dxz + dyz)/2 − dz² is +0.05, with z along the axis of Vzz. These counts move charge from anions to cations, so they compare only between sites with like neighbours, and to about 0.03 electron. A positive imbalance makes Vzz more positive, but uneven p orbitals, which aren't counted, often outweigh it.", "The gradient at Pd and Pt is what is left of large parts that cancel. In our repeats of gradients over 0.3 × 10²¹ V/m² that passed our other checks, our DFT code's and VASP's sizes differed by over a quarter at 3 of 36 sites of Pd.", "The gradient at Ni is less sure than the known error says. In our repeats of gradients over 0.3 × 10²¹ V/m² that passed our other checks, our DFT code's and VASP's sizes differed by over a quarter at 17 of 48 sites of Ni, against 4% of the sites of most other elements.", "At Ni, Pd, Ge1 and Ge2, a coarser mesh of k-points may change the gradient by up to a quarter, or by 0.04 × 10²¹ V/m² where it is small."]}, "run_times": {"this_property": ["Our DFT code, r²SCAN single point with electric field gradients (6 atoms, 4,608 k-points): 2.5 min on 4 vCPUs (Intel Xeon).", "Our DFT code, r²SCAN single point with electric field gradients on a coarser k-mesh as a check (6 atoms, 2,268 k-points): 30 s on 4 vCPUs (Intel Xeon).", "Our DFT code, r²SCAN single point (6 atoms, 1,152 k-points): 33 s on 4 vCPUs (AMD EPYC).", "Together these used 14 vCPU-minutes."]}}